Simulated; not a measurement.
{"material": "amorphous Ca₆₈Ti₂₀Fe₁₂", "nominal_atomic_percent": {"Ca": 68.0, "Fe": 12.0, "Ti": 20.0}, "how_its_cells_were_made": "The learned potential PET-OMat-S 1.0 cooled 6 melts of about 100 atoms (starting temperature 1600 to 1700 K) at 18 to 19 K/ps, with its pressure corrected to DFT's, to 45% of their starting temperature, and then to 300 K in a few ps. VASP, in r²SCAN at one k-point, with collinear spin from a ferromagnetic start, then relaxed each glass's atoms and volume at 0 K. So fast a quench leaves more disorder than a real glass has, and the composition may really crystallise or unmix.", "caution": "Some of these results are doubtful; see the notes after them.", "cell": "Number 2 of 6. One cell's values scatter about the glass's.", "atoms_in_the_cell": {"Ca": 68, "Fe": 12, "Ti": 20}, "structure": {"method": "A learned potential's quench, relaxed in r²SCAN by VASP.", "cubic_cell_side_angstrom": 15.015, "positions_angstrom": {"Ca": [[9.5, 3.71, 11.39], [3.22, 5.18, 4.59], [6.76, 7.11, 12.93], [9.39, 7.26, 3.85], [3.56, 1.24, 4.67], [9.45, 1.49, 14.79], [0.53, 7.13, 10.41], [0.68, 7.58, 3.06], [9.52, 3.42, 3.59], [7.75, 8.73, 1.19], [9.73, 14.43, 3.07], [3.76, 6.88, 8.12], [6.66, 10.84, 13.43], [3.47, 3.59, 0.92], [0.54, 6.73, 6.66], [9.31, 6.05, 7.19], [9.66, 12.85, 14.16], [0.62, 14.35, 10.47], [9.7, 14.94, 10.91], [12.43, 7.16, 1.45], [6.85, 0.06, 6.11], [10.23, 11.28, 10.37], [0.39, 3.39, 3.07], [12.61, 1.22, 4.77], [3.73, 14.54, 8.27], [6.51, 14.59, 13.27], [6.86, 12.88, 9.43], [0.47, 3.34, 10.85], [6.76, 9.05, 9.17], [0.31, 2.92, 6.82], [6.45, 5.25, 2.18], [3.81, 7.47, 0.45], [0.52, 5.38, 14.58], [9.69, 2.03, 7.44], [3.68, 9.07, 11.36], [0.38, 9.04, 13.64], [6.41, 3.39, 13.62], [9.9, 12.98, 6.89], [13.06, 12.38, 4.89], [6.64, 1.31, 2.4], [0.76, 14.51, 2.89], [6.44, 3.61, 6.05], [12.56, 5.06, 4.97], [3.81, 0.01, 0.79], [9.83, 7.52, 10.63], [9.5, 5.47, 14.92], [13.01, 12.48, 12.69], [0.69, 14.3, 6.47], [1.36, 12.98, 14.09], [6.58, 1.62, 9.82], [10.61, 11.01, 2.07], [12.5, 7.52, 8.28], [12.33, 8.93, 4.95], [14.38, 10.91, 1.53], [6.61, 5.25, 9.69], [3.84, 12.55, 11.61], [3.52, 3.28, 8.43], [6.12, 7.06, 5.42], [12.57, 1.52, 12.41], [12.72, 14.48, 0.91], [12.6, 5.8, 12.48], [3.49, 5.25, 12.07], [11.03, 9.23, 13.67], [12.38, 3.89, 8.97], [12.43, 3.32, 1.02], [12.68, 14.61, 8.59], [3.46, 1.4, 12.06], [0.57, 1.63, 14.48]], "Fe": [[4.69, 12.41, 0.21], [4.5, 11.23, 8.4], [7.58, 11.21, 2.56], [13.5, 11.88, 9.91], [2.41, 9.84, 1.85], [0.12, 11.85, 8.19], [14.68, 9.56, 8.85], [2.33, 9.07, 5.77], [2.35, 12.04, 9.05], [3.78, 10.94, 4.2], [7.99, 8.86, 6.2], [3.1, 13.2, 4.56]], "Ti": [[9.15, 10.42, 4.81], [15.01, 9.97, 6.45], [2.37, 11.69, 6.5], [13.07, 9.6, 10.7], [5.16, 13.06, 3.24], [7.3, 10.98, 6.77], [12.65, 10.82, 7.99], [3.7, 8.63, 3.67], [5.14, 10.59, 1.74], [6.34, 10.16, 4.29], [9.86, 9.6, 7.46], [4.6, 9.75, 6.47], [2.25, 9.72, 8.39], [0.7, 11.0, 10.69], [1.39, 10.73, 4.08], [2.83, 12.17, 2.04], [3.4, 10.52, 14.53], [7.6, 12.58, 4.41], [6.96, 13.04, 1.17], [5.01, 12.43, 6.11]]}}, "density": {"method": "The volume that VASP's r²SCAN gave after the learned potential's quench.", "known_error": "Against 31 measured amorphous metals it was 3% high on average, and its root-mean-square error in a change was 9%.", "g_per_cm3": 2.14}, "notes_on_the_results": {"caution": ["Some or all of this alloy's cells have partly unmixed, into domains about as wide as a cell. So the values can depend on the cell's size, and needn't be a uniform glass's."]}}